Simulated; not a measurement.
{"formula": "Mg2Si", "space_group": "Fm-3m", "property": "the gap, split-off energies, and Rashba and valley splittings of an insulator", "method": {"name": "a study of the band edges with spin–orbit coupling, starting from the crystal as relaxed in r²SCAN", "program": "dft", "settings": {"functional": "r2SCAN"}, "run_in": "r²SCAN with spin–orbit coupling", "as_run": ["The DFT code calculated the crystal again in r²SCAN with spin–orbit coupling, self-consistently and with no atom moved."], "in_general": "The DFT code finds the band edges self-consistently with spin–orbit coupling, on the ground state's structure. A Rashba or other linear coefficient is half the slope at which the spins' branches part, from where time reversal joins them. In r²SCAN, split-off energies lie typically 5% under the measurements in Carrier and Wei (arXiv:cond-mat/0403409). One giant Rashba splitting matches Sakano's photoemission (arXiv:1205.3005). The gaps are too narrow. The DFT code gives the levels and spins. Our own scripts take their differences and slopes, and take the crystal field out of a split-off energy by Hopfield's model."}, "notes": ["The DFT code calculated the crystal again in r²SCAN with spin–orbit coupling, self-consistently and with no atom moved.", "The crystal has an inversion, which with time reversal keeps every level twofold, so no band's spins are split."], "values": {"band_gap_with_spin–orbit_coupling_in_r²SCAN_in_eV": 0.43, "split-off_energy_of_the_valence_edge_in_r²SCAN_in_eV": 0.032, "spin_splitting_at_the_valence_edge_in_r²SCAN_in_meV": 0, "linear_coefficient_of_the_valence_edge's_spin_splitting_in_r²SCAN_in_eV_Å": 0, "share_of_Rashba's_pattern_in_the_valence_edge's_spins_in_r²SCAN_in_%": 0, "share_of_the_valence_edge's_spins_on_one_axis_in_r²SCAN_in_%": null, "overall_share_of_the_valence_edge's_spins_on_one_axis_in_r²SCAN_in_%": null, "split-off_energy_of_the_conduction_edge_in_r²SCAN_in_eV": null, "spin_splitting_at_the_conduction_edge_in_r²SCAN_in_meV": 0, "linear_coefficient_of_the_conduction_edge's_spin_splitting_in_r²SCAN_in_eV_Å": 0, "share_of_Rashba's_pattern_in_the_conduction_edge's_spins_in_r²SCAN_in_%": 0, "share_of_the_conduction_edge's_spins_on_one_axis_in_r²SCAN_in_%": null, "overall_share_of_the_conduction_edge's_spins_on_one_axis_in_r²SCAN_in_%": null, "valley_splitting_of_the_valence_edge_in_r²SCAN_in_meV": 0}, "structure": {"cell": {"a": 6.338}, "sites": [["Mg", "8c", 0.25, 0.25, 0.25], ["Si", "4a", 0, 0, 0]], "relaxed_in": "r²SCAN", "starting_structure": "a measured one from the Crystallography Open Database"}, "notes_on_the_results": {"notes": ["Band gap with the coupling: 0.43 eV, indirect, from Γ to X, against 0.44 eV without it.", "Without the coupling, the valence edge at Γ is a threefold level. With it, the edge there is fourfold, counting spins, and a twofold level lies 32 meV lower, which is the split-off energy.", "Without the coupling, the conduction edge isn't a threefold level that lies clear of the other bands, so it gets no split-off energy."]}, "run_times": {"this_calculation": ["r²SCAN+SOC single point with band energies (3 atoms, 6×6×6 k-mesh, with a search for the band edges over many further k-points): 64 s on 4 vCPUs (Intel Xeon)."]}}